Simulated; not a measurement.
{"formula": "Ti2CoIrAs2", "space_group": "Pm", "property": "Bader charges", "method": {"name": "r²SCAN, with Bader's analysis of the density", "program": "our DFT code", "known_error": "In our tests on over 100 crystals, our DFT code's and VASP's mean charges of an element differed by 0.01 e in the median, and by about 0.3 e at most, in perchlorates, where our DFT code's match a calculation with all the electrons."}, "notes": ["Sites are numbered by element in the order of the structure's list, and are given only where an element's atoms differ by 0.05 e or more.", "A Bader charge is not an oxidation state: in a salt it's usually smaller, and in an alloy it also counts how the atoms share the space.", "Our own script averages the atoms' charges, and gives any maximum of the density on a bond between two like atoms of a non-metal or metalloid to those atoms.", "The values leave out spin–orbit coupling.", "The remaining notes are on the crystal's structure and ground state.", "r²SCAN puts the magnetic metals Cr, Fe and Co too low in energy beside many of their compounds, so one that has been made can seem unstable, most of all where that element is among its competing phases."], "structure": {"cell": {"a": 7.049, "b": 4.049, "c": 13.471, "beta": 99.66}, "sites": [["Ti", "1a", 0, 0, 0], ["Ti", "1a", 0.239, 0, 0.7489], ["Ti", "1a", 0.4857, 0, 0.4844], ["Ti", "1a", 0.7521, 0, 0.2481], ["Ti", "1b", 0.2323, 0.5, 0.246], ["Ti", "1b", 0.4768, 0.5, 0.9924], ["Ti", "1b", 0.7375, 0.5, 0.7439], ["Ti", "1b", 0.9874, 0.5, 0.4849], ["Co", "1a", 0.055, 0, 0.1846], ["Co", "1a", 0.2987, 0, 0.933], ["Co", "1a", 0.8031, 0, 0.4278], ["Co", "1b", 0.2996, 0.5, 0.4262], ["Ir", "1a", 0.5478, 0, 0.6773], ["Ir", "1b", 0.0504, 0.5, 0.6788], ["Ir", "1b", 0.5524, 0.5, 0.1828], ["Ir", "1b", 0.8018, 0.5, 0.9345], ["As", "1a", 0.1161, 0, 0.3677], ["As", "1a", 0.3539, 0, 0.1174], ["As", "1a", 0.6017, 0, 0.8708], ["As", "1a", 0.8599, 0, 0.6076], ["As", "1b", 0.1223, 0.5, 0.8724], ["As", "1b", 0.3583, 0.5, 0.6068], ["As", "1b", 0.6168, 0.5, 0.373], ["As", "1b", 0.8775, 0.5, 0.1253]], "relaxed_in": "r²SCAN", "starting_structure": "a calculated one from the Open Quantum Materials Database"}, "values": {"mean_charges_e": {"Ti": 1.47, "Co": -0.62, "Ir": -1.22, "As": -0.55}, "charges_of_unlike_sites_e": {"Ti1": 1.47, "Ti2": 1.49, "Ti3": 1.46, "Ti4": 1.47, "Ti5": 1.45, "Ti6": 1.47, "Ti7": 1.52, "Ti8": 1.46, "As1": -0.84, "As2": -0.55, "As3": -0.43, "As4": -0.39, "As5": -0.58, "As6": -0.38, "As7": -0.69, "As8": -0.56}, "mean_basin_volumes_Å3": {"Ti": 10.1, "Co": 13.9, "Ir": 21.4, "As": 19.6}}, "ground_state": {"method": "r²SCAN", "program": "our DFT code", "energy_above_hull_meV_per_atom": 27, "magnetic_order": "none"}, "notes_on_the_results": {"notes": ["The remaining notes are on the crystal's structure and ground state.", "At its size, the gap in r²SCAN is typically 20 to 40% too narrow, by our tests, and can be under half the real one."]}, "run_times": {"this_property": ["Our DFT code, r²SCAN single point with Bader charges (24 atoms, 120 k-points): 72 s on 16 vCPUs (AMD EPYC)."]}}